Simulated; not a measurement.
{"fragment": "star-C4", "formula": "C4", "abbreviations": {"star-C4": "three bare carbon atoms around a fourth, C4"}, "face": "γ-TiAl(110)", "about": "Part of a survey of atoms and small clusters of C, B, Si and P, some with N or O, which a precursor or co-reactant might leave in the thermal atomic layer deposition of TiAl on itself. The slab was cut from the crystal at rev-vdW-DF2's lattice (a = 2.808, c = 4.064 Å), and is 8.4 Å thick, with its lowest 57% of atoms held and Al outermost. Its indices are those of the usual four-atom cell, whose a is √2 times that one. In rev-vdW-DF2 it had the lowest surface energy, by only 1 to 3%, of 8 endings of 5 low-index faces that aren't polar, each in its smallest cell, at chemical potentials midway between those of the film's equilibria with its two neighbouring solids. In rev-vdW-DF2's tests of this slab with Cl, CO and an adatom, a finer k-mesh than the energies' moved an energy of adsorption by up to 0.02 eV (1.3%), a wider cell (where the site was the same) by 0.02 eV (1.4%), and more held layers by 0.09 eV (6.0%), where the percentages are of those energies' mean size. The film is taken to be this form of the crystal, though it may grow in another, or be amorphous. The clean slab has no moment in rev-vdW-DF2, but r²SCAN+rVV10 has a magnetic state that is 5 meV an atom lower, which isn't used.", "method": "Plane-wave PAW DFT. rev-vdW-DF2 made the structures and vibrations, from starts that learned potentials proposed, and r²SCAN+rVV10, optB88-vdW and RPBE are single points on those structures. optB88-vdW is close kin to rev-vdW-DF2, so their agreement shows little, and RPBE has no dispersion, so it binds large fragments too weakly. A star marks what is adsorbed. Each fragment is alone in its cell on a clean face, where a film that grows is crowded and rough. Energies are electronic, with no zero-point energy unless they say so. The slab is Al48Ti36, with its lowest 48 atoms held, in a cell of 1.37 nm² by 22.5 Å, with a dipole correction. Its k-mesh is 2×2 shifted for structures and 3×3 for energies, which are extrapolated from a Gaussian smearing of 0.2 eV. Each energy had a search for lower electronic states. rev-vdW-DF2's also tested for a magnet, and the other methods have spin only where it found one. Free molecules and solids were relaxed in rev-vdW-DF2 too, in cells and meshes of their own, and each method has one cutoff for them and the slab. Atoms count as bonded within 1.22 times the sum of their covalent radii plus 0.1 Å, and hollows of different stacking aren't told apart. Wavenumbers are with the slab held still, so by the reduced mass the stretch of a bond to one of its atoms is too low, by up to about half where that atom is much the lighter.", "search": "The learned potential PET-MAD relaxed 112 starts, which were made by docking it at random sites. It then tried 64 changes to the lowest. Another learned potential relaxed 144 more starts. DFT relaxed 2 of the proposed structures.", "known_errors": ["Against 9 binding energies of H, O and small molecules on Ru, Rh and Ir, derived from measurements, the mean absolute error was 0.33 eV (29% of the mean size) in rev-vdW-DF2, 0.49 (43%) in r²SCAN+rVV10, 0.33 (29%) in optB88-vdW and 0.29 (25%) in RPBE. In rev-vdW-DF2, all of them were too strong. RPBE's error is mostly that of NH₃ and two alkanes, which it binds too weakly or not at all. In rev-vdW-DF2, 7 differences between them of over 0.2 eV (0.61 on average) were 25% off, and 100% had the right sign. So rev-vdW-DF2 missed our pass mark (0.2 eV and 25%, with differences under 50% off and 85% right in sign). Trends between faces are barely tested. No measured case had a halogen, a precursor or a large ligand, or was on Mo or a compound.", "No measured case had B, Si, P, a bare cluster or a C–C scission, and the error in an energy of formation grows with each atom.", "A random 75 early fragments were searched again, about three times as hard and from another seed. In rev-vdW-DF2 that found a state over 0.1 eV lower (3% of a mean formation energy) in 6 of them, by at most 0.8 eV. The larger ones among them had had about 50 to 65 starts on PET-MAD, where later ones have 112."], "first_starts_that_became_something_else_on_PET-MAD": {"CCCC*": 49, "cyclo[C(C)CC]*": 4, "[C]1[C]2[C][C]12*": 1}, "formation_energy_eV": {"reaction": "4 CH4(g) → star-C4* + 8 H2(g)", "rev-vdW-DF2": 5.28, "r²SCAN+rVV10": 5.94, "optB88-vdW": 5.18, "RPBE": 6.73, "range": "1.55 eV, 27% of their mean size (0.76 eV without RPBE)", "signs": "agree"}, "formation_energy_per_atom_eV": {"rev-vdW-DF2": 1.32, "r²SCAN+rVV10": 1.48, "optB88-vdW": 1.3, "RPBE": 1.68}, "in_rev-vdW-DF2": {"bonded": "C to 2 Al and 2 Ti (×3); C to 2 Al and 1 Ti", "bonds_to_the_slab_Å": {"C1–Al(s)": [2.05, 2.17], "C1–Ti(s)": [2.12, 2.19], "C2–Ti(s)": [2.1], "C2–Al(s)": [2.46, 2.46], "C3–Al(s)": [2.06, 2.17], "C3–Ti(s)": [2.12, 2.19], "C4–Al(s)": [1.94, 1.94], "C4–Ti(s)": [2.05, 2.61]}, "own_bonds_Å": {"C1–C2": 1.47, "C2–C3": 1.47, "C2–C4": 1.47}, "bader_charge_e": -5.03, "bader_charges_e": {"C1": -1.6, "C2": -0.14, "C3": -1.6, "C4": -1.68}, "work_function_eV": {"clean": 4.29, "with_it": 4.24}, "d_band_centre_of_the_bonded_atoms_when_clean_eV": 1.13, "largest_move_of_a_slab_atom_Å": 0.65, "wavenumbers_cm-1": "317 380 407 425 465 550 641 677 848 940 1059 1139", "poses_and_their_eV_above_it_on_the_structures_mesh": [["C to 2 Al and 2 Ti (×3); C to 2 Al and 1 Ti", 0.0], ["C to 2 Al and 2 Ti; C to 1 Ti; C to 2 Al and 1 Ti (×2)", 1.18]], "structure_Å": "C1 0.00 0.00 0.29; C2 -0.60 -1.30 0.61; C3 -0.01 -2.60 0.29; C4 -2.06 -1.29 0.42; Ti(s) -0.25 -1.30 -1.45; Ti(s) 0.00 1.51 -1.20; Al(s) 2.04 0.10 0.14; Al(s) -2.07 0.64 0.24; Al(s) -2.08 -3.23 0.26; Ti(s) -0.03 -4.10 -1.21; Al(s) 2.04 -2.71 0.13; Ti(s) -3.67 -1.29 -0.85"}, "run_times": ["a search for a fragment's poses with the learned potential PET-MAD (88 atoms): 921 s on 16 vCPUs (Intel Xeon).", "relaxations with a learned potential, and not DFT (88 atoms): 12 s on one shared H100.", "rev-vdW-DF2 relaxation of a slab, 3 runs (84 to 88 atoms): 24 to 115 s each on 16 vCPUs (AMD EPYC, Intel Xeon).", "rev-vdW-DF2 single point on a slab, with a search for lower electronic states, 3 runs (84 to 88 atoms): 16 to 389 s each on 16 vCPUs (AMD EPYC, Intel Xeon).", "r²SCAN+rVV10 single point on a slab, with a search for lower electronic states, 2 runs (84 to 88 atoms): 80 to 264 s each on 16 vCPUs (AMD EPYC, Intel Xeon).", "optB88-vdW single point on a slab, with a search for lower electronic states, 2 runs (84 to 88 atoms): 35 to 49 s each on 16 vCPUs (AMD EPYC).", "RPBE single point on a slab, with a search for lower electronic states, 2 runs (84 to 88 atoms): 23 to 134 s each on 16 vCPUs (AMD EPYC, Intel Xeon).", "rev-vdW-DF2 force constants of an adsorbate by finite differences in the DFT code (88 atoms): 571 s on 16 vCPUs (Intel Xeon)."]}